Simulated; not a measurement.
{"material": "amorphous Sr₀.₇Hf₀.₃O₁.₃ on GaN", "family": "amorphous insulators on GaN and silicon carbide", "design": {"channel": "GaN", "host": "Sr", "guest": "Hf", "share": 0.3, "nitrogen": 0}, "what": "one periodic stack of amorphous Sr₀.₇Hf₀.₃O₁.₃ and GaN(0001), with two interfaces", "formula": "Ga120Hf14Sr32H18N120O69", "method": "Quenched from the melt with the learned potential PET-MAD, and partly relaxed in r²SCAN with the channel's inner planes held. The barriers use this stack's line-up, HSE06 edges for the channel, and dielectric-dependent PBE0 edges for the vibrating glass. The channel is two mirrored halves, whose backs are capped with hydrogen and face each other across a gap.", "check_against_measurements": {"summary": "Barriers for holes were compared with 18 photoemission values from three groups, mostly of simple oxides on GaN. A change of insulator within one group's values was 0.63 eV off, against 1.03 eV for predicting no change, but among the metal oxides alone it was hardly better than predicting no change. Barriers for electrons failed the same check (1.6 eV off, no better than no change), and oxynitrides, the interface's own dipole and the other properties are unchecked.", "properties": {"barrier for holes": {"bar": "missed, with an error in a change of 0.63 eV, where 0.5 was allowed and predicting no change gives 1.03", "least_change_taken_as_resolved": "0.65 eV"}}, "failed": {"barrier for electrons": "an error in a change of 1.63 eV, against a bar of 0.50 and 1.60 for predicting no change"}}, "known_limit": "Against 12 measured cases on GaN and SiC, ten of this method's conduction edges were within about 0.8 eV, as often high as low. MgO's was about 3 eV too low, and that of an oxide of Al and Ti 1.5 eV too high. So a change in the barrier for electrons between insulators was no better than predicting none.", "caveats": ["By our own rule, a cell is partly crystallised if its cations' strongest Bragg peak is over half a perfect crystal's. Glassy ones have 0.15 to 0.4 of it, and some lie between.", "The hybrid's gaps of these glasses can miss those of real films by about 2 eV either way. Silica's is 9.9 eV against a measured 8.9 (Afanas'ev and Stesmans, 2000), and MgO's barriers on GaN are 2.3 eV for holes and 0.1 for electrons, against a measured 1.2 and 2.8 (Supardan and colleagues, 2019)."], "quench_ps": 13.8, "partly_crystallised": false, "strongest_bragg_peak_of_the_cations": 0.328, "barriers_ev": {"electrons": 1.871, "holes": 0.297}, "r2scan_gap_at_one_k_point_ev": 1.516, "largest_force_left_ev_angstrom": 0.14, "structure_from_learned_potential": {"lattice_angstrom": [[9.567, 5.524, 0.0], [-9.567, 5.524, 0.0], [0.0, 0.0, 51.081]], "sites_fractional": [["Ga", 0.0024, 0.509, 0.5491], ["Ga", 0.1666, 0.8345, 0.541], ["Ga", 0.0074, 0.9995, 0.5472], ["Ga", 0.1616, 0.3328, 0.5485], ["Ga", 0.336, 0.6698, 0.5522], ["Ga", 0.3369, 0.1701, 0.5511], ["Ga", 0.5005, 0.5097, 0.5506], ["Ga", 0.68, 0.8394, 0.5517], ["Ga", 0.5066, 0.9983, 0.5538], ["Ga", 0.6738, 0.3403, 0.5525], ["Ga", 0.8293, 0.6647, 0.5488], ["Ga", 0.8378, 0.1711, 0.5414], ["N", 0.172, 0.6701, 0.5357], ["N", 0.339, 0.0025, 0.5384], ["N", 0.1722, 0.1704, 0.5362], ["N", 0.3283, 0.5009, 0.5373], ["N", 0.508, 0.8353, 0.5388], ["N", 0.5045, 0.3378, 0.5389], ["N", 0.6684, 0.6719, 0.5363], ["N", 0.8418, 0.0053, 0.536], ["N", 0.667, 0.1688, 0.5382], ["N", 0.8333, 0.5011, 0.5363], ["N", 0.9973, 0.829, 0.5346], ["N", 0.0007, 0.3417, 0.5354], ["Ga", 0.168, 0.6649, 0.4976], ["Ga", 0.3369, 0.0031, 0.4985], ["Ga", 0.1683, 0.1678, 0.4983], ["Ga", 0.3335, 0.5009, 0.4991], ["Ga", 0.5011, 0.8332, 0.5001], ["Ga", 0.5013, 0.3351, 0.4998], ["Ga", 0.6663, 0.6672, 0.4986], ["Ga", 0.8332, 0.9978, 0.4974], ["Ga", 0.6639, 0.1672, 0.4986], ["Ga", 0.8327, 0.4997, 0.4986], ["Ga", 0.9975, 0.8318, 0.4967], ["Ga", 0.0022, 0.3363, 0.4971], ["N", 0.0, 0.5, 0.4859], ["N", 0.1667, 0.8333, 0.4859], ["N", 0.0, 0.0, 0.4859], ["N", 0.1667, 0.3333, 0.4859], ["N", 0.3333, 0.6667, 0.4859], ["N", 0.3333, 0.1667, 0.4859], ["N", 0.5, 0.5, 0.4859], ["N", 0.6667, 0.8333, 0.4859], ["N", 0.5, 0.0, 0.4859], ["N", 0.6667, 0.3333, 0.4859], ["N", 0.8333, 0.6667, 0.4859], ["N", 0.8333, 0.1667, 0.4859], ["Ga", 0.0, 0.5, 0.4476], ["Ga", 0.1667, 0.8333, 0.4476], ["Ga", 0.0, 0.0, 0.4476], ["Ga", 0.1667, 0.3333, 0.4476], ["Ga", 0.3333, 0.6667, 0.4476], ["Ga", 0.3333, 0.1667, 0.4476], ["Ga", 0.5, 0.5, 0.4476], ["Ga", 0.6667, 0.8333, 0.4476], ["Ga", 0.5, 0.0, 0.4476], ["Ga", 0.6667, 0.3333, 0.4476], ["Ga", 0.8333, 0.6667, 0.4476], ["Ga", 0.8333, 0.1667, 0.4476], ["N", 0.1667, 0.6667, 0.4351], ["N", 0.3333, 1.0, 0.4351], ["N", 0.1667, 0.1667, 0.4351], ["N", 0.3333, 0.5, 0.4351], ["N", 0.5, 0.8333, 0.4351], ["N", 0.5, 0.3333, 0.4351], ["N", 0.6667, 0.6667, 0.4351], ["N", 0.8333, 1.0, 0.4351], ["N", 0.6667, 0.1667, 0.4351], ["N", 0.8333, 0.5, 0.4351], ["N", 0.0, 0.8333, 0.4351], ["N", 1.0, 0.3333, 0.4351], ["Ga", 0.1667, 0.6667, 0.3967], ["Ga", 0.3333, 1.0, 0.3967], ["Ga", 0.1667, 0.1667, 0.3967], ["Ga", 0.3333, 0.5, 0.3967], ["Ga", 0.5, 0.8333, 0.3967], ["Ga", 0.5, 0.3333, 0.3967], ["Ga", 0.6667, 0.6667, 0.3967], ["Ga", 0.8333, 1.0, 0.3967], ["Ga", 0.6667, 0.1667, 0.3967], ["Ga", 0.8333, 0.5, 0.3967], ["Ga", 0.0, 0.8333, 0.3967], ["Ga", 1.0, 0.3333, 0.3967], ["N", 0.0, 0.5, 0.3842], ["N", 0.1667, 0.8333, 0.3842], ["N", 0.0, 0.0, 0.3842], ["N", 0.1667, 0.3333, 0.3842], ["N", 0.3333, 0.6667, 0.3842], ["N", 0.3333, 0.1667, 0.3842], ["N", 0.5, 0.5, 0.3842], ["N", 0.6667, 0.8333, 0.3842], ["N", 0.5, 0.0, 0.3842], ["N", 0.6667, 0.3333, 0.3842], ["N", 0.8333, 0.6667, 0.3842], ["N", 0.8333, 0.1667, 0.3842], ["Ga", 0.0, 0.5, 0.3459], ["Ga", 0.1667, 0.8333, 0.3459], ["Ga", 0.0, 0.0, 0.3459], ["Ga", 0.1667, 0.3333, 0.3459], ["Ga", 0.3333, 0.6667, 0.3459], ["Ga", 0.3333, 0.1667, 0.3459], ["Ga", 0.5, 0.5, 0.3459], ["Ga", 0.6667, 0.8333, 0.3459], ["Ga", 0.5, 0.0, 0.3459], ["Ga", 0.6667, 0.3333, 0.3459], ["Ga", 0.8333, 0.6667, 0.3459], ["Ga", 0.8333, 0.1667, 0.3459], ["N", 0.1667, 0.6667, 0.3334], ["N", 0.3333, 1.0, 0.3334], ["N", 0.1667, 0.1667, 0.3334], ["N", 0.3333, 0.5, 0.3334], ["N", 0.5, 0.8333, 0.3334], ["N", 0.5, 0.3333, 0.3334], ["N", 0.6667, 0.6667, 0.3334], ["N", 0.8333, 1.0, 0.3334], ["N", 0.6667, 0.1667, 0.3334], ["N", 0.8333, 0.5, 0.3334], ["N", 0.0, 0.8333, 0.3334], ["N", 1.0, 0.3333, 0.3334], ["H", 0.3333, 1.0, 0.3134], ["H", 0.1667, 0.1667, 0.3134], ["H", 0.3333, 0.5, 0.3134], ["H", 0.5, 0.8333, 0.3134], ["H", 0.6667, 0.6667, 0.3134], ["H", 0.6667, 0.1667, 0.3134], ["H", 0.8333, 0.5, 0.3134], ["H", 0.0, 0.8333, 0.3134], ["H", 1.0, 0.3333, 0.3134], ["Ga", 0.9982, 0.5019, 0.0064], ["Ga", 0.173, 0.8407, 0.9977], ["Ga", 0.0116, 0.0121, 0.9967], ["Ga", 0.1658, 0.3377, 0.0006], ["Ga", 0.3331, 0.6654, 0.9998], ["Ga", 0.3146, 0.1497, 0.004], ["Ga", 0.4923, 0.4952, 0.9987], ["Ga", 0.6668, 0.833, 0.0062], ["Ga", 0.4975, 0.0042, 1.0], ["Ga", 0.6623, 0.3298, 0.9978], ["Ga", 0.8399, 0.6774, 0.9962], ["Ga", 0.8261, 0.1627, 0.0002], ["N", 0.1672, 0.6666, 0.0129], ["N", 0.3338, 0.9936, 0.015], ["N", 0.1605, 0.1739, 0.0146], ["N", 0.3329, 0.5014, 0.0132], ["N", 0.4996, 0.8356, 0.0122], ["N", 0.4931, 0.327, 0.011], ["N", 0.6647, 0.6626, 0.0111], ["N", 0.8341, 0.0001, 0.0125], ["N", 0.6642, 0.1681, 0.0128], ["N", 0.8288, 0.5025, 0.0107], ["N", 0.0041, 0.8401, 0.0109], ["N", 0.994, 0.3314, 0.0127], ["Ga", 0.1685, 0.6689, 0.0513], ["Ga", 0.3332, 0.9982, 0.052], ["Ga", 0.1649, 0.1671, 0.0517], ["Ga", 0.3335, 0.5, 0.0509], ["Ga", 0.4986, 0.834, 0.0512], ["Ga", 0.4993, 0.3324, 0.0501], ["Ga", 0.6666, 0.6642, 0.0507], ["Ga", 0.8359, 0.0016, 0.0511], ["Ga", 0.666, 0.167, 0.0507], ["Ga", 0.8306, 0.5003, 0.0506], ["Ga", 0.0013, 0.835, 0.0494], ["Ga", 0.9997, 0.3318, 0.0515], ["N", 0.0, 0.5, 0.0634], ["N", 0.1667, 0.8333, 0.0634], ["N", 0.0, 0.0, 0.0634], ["N", 0.1667, 0.3333, 0.0634], ["N", 0.3333, 0.6667, 0.0634], ["N", 0.3333, 0.1667, 0.0634], ["N", 0.5, 0.5, 0.0634], ["N", 0.6667, 0.8333, 0.0634], ["N", 0.5, 0.0, 0.0634], ["N", 0.6667, 0.3333, 0.0634], ["N", 0.8333, 0.6667, 0.0634], ["N", 0.8333, 0.1667, 0.0634], ["Ga", 0.0, 0.5, 0.1017], ["Ga", 0.1667, 0.8333, 0.1017], ["Ga", 0.0, 0.0, 0.1017], ["Ga", 0.1667, 0.3333, 0.1017], ["Ga", 0.3333, 0.6667, 0.1017], ["Ga", 0.3333, 0.1667, 0.1017], ["Ga", 0.5, 0.5, 0.1017], ["Ga", 0.6667, 0.8333, 0.1017], ["Ga", 0.5, 0.0, 0.1017], ["Ga", 0.6667, 0.3333, 0.1017], ["Ga", 0.8333, 0.6667, 0.1017], ["Ga", 0.8333, 0.1667, 0.1017], ["N", 0.1667, 0.6667, 0.1142], ["N", 0.3333, 1.0, 0.1142], ["N", 0.1667, 0.1667, 0.1142], ["N", 0.3333, 0.5, 0.1142], ["N", 0.5, 0.8333, 0.1142], ["N", 0.5, 0.3333, 0.1142], ["N", 0.6667, 0.6667, 0.1142], ["N", 0.8333, 1.0, 0.1142], ["N", 0.6667, 0.1667, 0.1142], ["N", 0.8333, 0.5, 0.1142], ["N", 0.0, 0.8333, 0.1142], ["N", 1.0, 0.3333, 0.1142], ["Ga", 0.1667, 0.6667, 0.1525], ["Ga", 0.3333, 1.0, 0.1525], ["Ga", 0.1667, 0.1667, 0.1525], ["Ga", 0.3333, 0.5, 0.1525], ["Ga", 0.5, 0.8333, 0.1525], ["Ga", 0.5, 0.3333, 0.1525], ["Ga", 0.6667, 0.6667, 0.1525], ["Ga", 0.8333, 1.0, 0.1525], ["Ga", 0.6667, 0.1667, 0.1525], ["Ga", 0.8333, 0.5, 0.1525], ["Ga", 0.0, 0.8333, 0.1525], ["Ga", 1.0, 0.3333, 0.1525], ["N", 0.0, 0.5, 0.1651], ["N", 0.1667, 0.8333, 0.1651], ["N", 0.0, 0.0, 0.1651], ["N", 0.1667, 0.3333, 0.1651], ["N", 0.3333, 0.6667, 0.1651], ["N", 0.3333, 0.1667, 0.1651], ["N", 0.5, 0.5, 0.1651], ["N", 0.6667, 0.8333, 0.1651], ["N", 0.5, 0.0, 0.1651], ["N", 0.6667, 0.3333, 0.1651], ["N", 0.8333, 0.6667, 0.1651], ["N", 0.8333, 0.1667, 0.1651], ["Ga", 0.0, 0.5, 0.2034], ["Ga", 0.1667, 0.8333, 0.2034], ["Ga", 0.0, 0.0, 0.2034], ["Ga", 0.1667, 0.3333, 0.2034], ["Ga", 0.3333, 0.6667, 0.2034], ["Ga", 0.3333, 0.1667, 0.2034], ["Ga", 0.5, 0.5, 0.2034], ["Ga", 0.6667, 0.8333, 0.2034], ["Ga", 0.5, 0.0, 0.2034], ["Ga", 0.6667, 0.3333, 0.2034], ["Ga", 0.8333, 0.6667, 0.2034], ["Ga", 0.8333, 0.1667, 0.2034], ["N", 0.1667, 0.6667, 0.2159], ["N", 0.3333, 1.0, 0.2159], ["N", 0.1667, 0.1667, 0.2159], ["N", 0.3333, 0.5, 0.2159], ["N", 0.5, 0.8333, 0.2159], ["N", 0.5, 0.3333, 0.2159], ["N", 0.6667, 0.6667, 0.2159], ["N", 0.8333, 1.0, 0.2159], ["N", 0.6667, 0.1667, 0.2159], ["N", 0.8333, 0.5, 0.2159], ["N", 0.0, 0.8333, 0.2159], ["N", 1.0, 0.3333, 0.2159], ["H", 0.3333, 1.0, 0.2359], ["H", 0.1667, 0.1667, 0.2359], ["H", 0.3333, 0.5, 0.2359], ["H", 0.5, 0.8333, 0.2359], ["H", 0.6667, 0.6667, 0.2359], ["H", 0.6667, 0.1667, 0.2359], ["H", 0.8333, 0.5, 0.2359], ["H", 0.0, 0.8333, 0.2359], ["H", 1.0, 0.3333, 0.2359], ["O", 0.5573, 0.9608, 0.9195], ["O", 0.0401, 0.3036, 0.8677], ["O", 0.1296, 0.5543, 0.7462], ["Sr", 0.6372, 0.1487, 0.7927], ["Hf", 0.4316, 0.3007, 0.889], ["Sr", 0.0712, 0.9031, 0.9386], ["O", 0.2941, 0.9532, 0.8433], ["O", 0.0367, 0.9239, 0.6915], ["Sr", 0.8909, 0.5104, 0.7366], ["O", 0.5191, 0.002, 0.5893], ["O", 0.1518, 0.3469, 0.9173], ["O", 0.7379, 0.0018, 0.7905], ["Hf", 0.13, 0.4257, 0.7137], ["Hf", 0.27, 0.8257, 0.8139], ["O", 0.6029, 0.3948, 0.8649], ["O", 0.8225, 0.3243, 0.7685], ["O", 0.9997, 0.7438, 0.6224], ["Sr", 0.9234, 0.8266, 0.7832], ["Sr", 0.3955, 0.2243, 0.9479], ["O", 0.9511, 0.0673, 0.9115], ["O", 0.2099, 0.3472, 0.7427], ["Sr", 0.9173, 0.1397, 0.83], ["O", 0.7907, 0.693, 0.8915], ["O", 0.7869, 0.7092, 0.8316], ["Sr", 0.5345, 0.7378, 0.6114], ["O", 0.9227, 0.9959, 0.7348], ["O", 0.841, 0.2561, 0.9178], ["Hf", 0.9802, 0.2001, 0.9411], ["Hf", 0.8679, 0.5328, 0.6096], ["Hf", 0.8813, 0.8007, 0.7173], ["O", 0.7232, 0.1037, 0.6549], ["O", 0.0127, 0.5364, 0.584], ["O", 0.8401, 0.6318, 0.693], ["Sr", 0.2548, 0.8047, 0.7453], ["O", 0.1572, 0.3564, 0.9647], ["O", 0.8082, 0.1658, 0.9643], ["Sr", 0.0707, 0.4952, 0.8968], ["Sr", 0.062, 0.7383, 0.6678], ["Hf", 0.8904, 0.8427, 0.6086], ["O", 0.2989, 0.5514, 0.6953], ["O", 0.4693, 0.4759, 0.9627], ["O", 0.9798, 0.0512, 0.9633], ["Sr", 0.2357, 0.1282, 0.8247], ["Sr", 0.2771, 0.5277, 0.7753], ["Hf", 0.1081, 0.1845, 0.8847], ["O", 0.7245, 0.7128, 0.7486], ["O", 0.0417, 0.0337, 0.8584], ["O", 0.0961, 0.2535, 0.6923], ["O", 0.8538, 0.7014, 0.9611], ["Sr", 0.0265, 0.8008, 0.8557], ["O", 0.3177, 0.6847, 0.5871], ["O", 0.6492, 0.3149, 0.9615], ["Sr", 0.8885, 0.0248, 0.6688], ["Sr", 0.1608, 0.4886, 0.6144], ["O", 0.0138, 0.7735, 0.7415], ["O", 0.3631, 0.7081, 0.8125], ["Sr", 0.7133, 0.2206, 0.8707], ["O", 0.4869, 0.013, 0.9638], ["O", 0.2852, 0.7719, 0.6476], ["O", 0.4984, 0.6047, 0.651], ["O", 0.3619, 0.9574, 0.7853], ["Sr", 0.1525, 0.1228, 0.7206], ["Sr", 0.3793, 0.8476, 0.8772], ["O", 0.7683, 0.7913, 0.6396], ["Sr", 0.7808, 0.3393, 0.6697], ["Sr", 0.6141, 0.8223, 0.8235], ["Sr", 0.2581, 0.5004, 0.8448], ["Hf", 0.1514, 0.1675, 0.6024], ["O", 0.1565, 0.6494, 0.8595], ["O", 0.3601, 0.6647, 0.9643], ["O", 0.2471, 0.8586, 0.9136], ["O", 0.5274, 0.6532, 0.8607], ["Sr", 0.9802, 0.1952, 0.7695], ["Sr", 0.4586, 0.7802, 0.6781], ["Sr", 0.5093, 0.5842, 0.7236], ["O", 0.0442, 0.9748, 0.581], ["O", 0.3189, 0.6467, 0.9161], ["O", 0.2991, 0.2985, 0.8617], ["Hf", 0.3531, 0.826, 0.9405], ["O", 0.7041, 0.3576, 0.5886], ["O", 0.7833, 0.2716, 0.8282], ["O", 0.0508, 0.0638, 0.7973], ["O", 0.7444, 0.8763, 0.586], ["O", 0.8229, 0.664, 0.5845], ["O", 0.2543, 0.1531, 0.9069], ["O", 0.9622, 0.43, 0.7006], ["O", 0.9264, 0.4215, 0.6318], ["Sr", 0.2762, 0.8613, 0.6074], ["O", 0.4953, 0.5429, 0.5848], ["O", 0.72, 0.5006, 0.6395], ["O", 0.5417, 0.4523, 0.6895], ["O", 0.1939, 0.7956, 0.9644], ["O", 0.0696, 0.7365, 0.8067], ["Hf", 0.6704, 0.6012, 0.8611], ["O", 0.3247, 0.1692, 0.5874], ["Sr", 0.5079, 0.3828, 0.611], ["Sr", 0.7176, 0.8933, 0.8957], ["Hf", 0.676, 0.6191, 0.6669], ["Sr", 0.6826, 0.9132, 0.7456], ["O", 0.0052, 0.04, 0.6273], ["Hf", 0.3233, 0.4969, 0.9385], ["Sr", 0.6906, 0.5313, 0.9338], ["O", 0.2221, 0.0583, 0.9737], ["O", 0.4525, 0.789, 0.73], ["O", 0.6611, 0.9841, 0.8592], ["O", 0.2677, 0.3215, 0.6259], ["O", 0.5546, 0.2317, 0.9114], ["O", 0.0909, 0.2826, 0.5826], ["Hf", 0.6542, 0.1574, 0.9374], ["Sr", 0.3231, 0.3839, 0.6692], ["O", 0.6993, 0.7766, 0.6947], ["Sr", 0.7436, 0.1537, 0.6106], ["Sr", 0.9519, 0.4673, 0.8064], ["O", 0.1144, 0.3799, 0.8061], ["O", 0.4511, 0.448, 0.9131]]}, "structure_after_r2scan": {"lattice_angstrom": [[9.567, 5.524, 0.0], [-9.567, 5.524, 0.0], [0.0, 0.0, 51.081]], "sites_fractional": [["Ga", 0.0027, 0.5088, 0.5492], ["Ga", 0.1658, 0.8342, 0.5418], ["Ga", 0.0069, 0.9982, 0.5475], ["Ga", 0.161, 0.3316, 0.5485], ["Ga", 0.3363, 0.6692, 0.5522], ["Ga", 0.3366, 0.1697, 0.5511], ["Ga", 0.5003, 0.5085, 0.5506], ["Ga", 0.6794, 0.8378, 0.5518], ["Ga", 0.5061, 0.9977, 0.5537], ["Ga", 0.6737, 0.3396, 0.5524], ["Ga", 0.8288, 0.6634, 0.549], ["Ga", 0.8386, 0.1706, 0.5421], ["N", 0.1723, 0.6703, 0.5358], ["N", 0.3384, 0.0022, 0.5382], ["N", 0.1714, 0.1692, 0.5362], ["N", 0.328, 0.4998, 0.5373], ["N", 0.5082, 0.8348, 0.5386], ["N", 0.5045, 0.3372, 0.5387], ["N", 0.6684, 0.6711, 0.5362], ["N", 0.8418, 0.0045, 0.5361], ["N", 0.6677, 0.1684, 0.5381], ["N", 0.8337, 0.5007, 0.5363], ["N", 0.9966, 0.8281, 0.5347], ["N", 0.0009, 0.3414, 0.5354], ["Ga", 0.1681, 0.6652, 0.4979], ["Ga", 0.3367, 0.0029, 0.4988], ["Ga", 0.1683, 0.1678, 0.4985], ["Ga", 0.3333, 0.5007, 0.4993], ["Ga", 0.5013, 0.8331, 0.5002], ["Ga", 0.5013, 0.335, 0.5], ["Ga", 0.6664, 0.6672, 0.4988], ["Ga", 0.8332, 0.9979, 0.4978], ["Ga", 0.6642, 0.1672, 0.4989], ["Ga", 0.8327, 0.4998, 0.4988], ["Ga", 0.9975, 0.8316, 0.4971], ["Ga", 0.002, 0.3362, 0.4974], ["N", 0.0, 0.5, 0.4859], ["N", 0.1667, 0.8333, 0.4859], ["N", 0.0, 0.0, 0.4859], ["N", 0.1667, 0.3333, 0.4859], ["N", 0.3333, 0.6667, 0.4859], ["N", 0.3333, 0.1667, 0.4859], ["N", 0.5, 0.5, 0.4859], ["N", 0.6667, 0.8333, 0.4859], ["N", 0.5, 0.0, 0.4859], ["N", 0.6667, 0.3333, 0.4859], ["N", 0.8333, 0.6667, 0.4859], ["N", 0.8333, 0.1667, 0.4859], ["Ga", 0.0, 0.5, 0.4476], ["Ga", 0.1667, 0.8333, 0.4476], ["Ga", 0.0, 0.0, 0.4476], ["Ga", 0.1667, 0.3333, 0.4476], ["Ga", 0.3333, 0.6667, 0.4476], ["Ga", 0.3333, 0.1667, 0.4476], ["Ga", 0.5, 0.5, 0.4476], ["Ga", 0.6667, 0.8333, 0.4476], ["Ga", 0.5, 0.0, 0.4476], ["Ga", 0.6667, 0.3333, 0.4476], ["Ga", 0.8333, 0.6667, 0.4476], ["Ga", 0.8333, 0.1667, 0.4476], ["N", 0.1667, 0.6667, 0.4351], ["N", 0.3333, 1.0, 0.4351], ["N", 0.1667, 0.1667, 0.4351], ["N", 0.3333, 0.5, 0.4351], ["N", 0.5, 0.8333, 0.4351], ["N", 0.5, 0.3333, 0.4351], ["N", 0.6667, 0.6667, 0.4351], ["N", 0.8333, 1.0, 0.4351], ["N", 0.6667, 0.1667, 0.4351], ["N", 0.8333, 0.5, 0.4351], ["N", 0.0, 0.8333, 0.4351], ["N", 1.0, 0.3333, 0.4351], ["Ga", 0.1667, 0.6667, 0.3967], ["Ga", 0.3333, 1.0, 0.3967], ["Ga", 0.1667, 0.1667, 0.3967], ["Ga", 0.3333, 0.5, 0.3967], ["Ga", 0.5, 0.8333, 0.3967], ["Ga", 0.5, 0.3333, 0.3967], ["Ga", 0.6667, 0.6667, 0.3967], ["Ga", 0.8333, 1.0, 0.3967], ["Ga", 0.6667, 0.1667, 0.3967], ["Ga", 0.8333, 0.5, 0.3967], ["Ga", 0.0, 0.8333, 0.3967], ["Ga", 1.0, 0.3333, 0.3967], ["N", 0.0, 0.5, 0.3842], ["N", 0.1667, 0.8333, 0.3842], ["N", 0.0, 0.0, 0.3842], ["N", 0.1667, 0.3333, 0.3842], ["N", 0.3333, 0.6667, 0.3842], ["N", 0.3333, 0.1667, 0.3842], ["N", 0.5, 0.5, 0.3842], ["N", 0.6667, 0.8333, 0.3842], ["N", 0.5, 0.0, 0.3842], ["N", 0.6667, 0.3333, 0.3842], ["N", 0.8333, 0.6667, 0.3842], ["N", 0.8333, 0.1667, 0.3842], ["Ga", 0.0, 0.5, 0.3459], ["Ga", 0.1667, 0.8333, 0.3459], ["Ga", 0.0, 0.0, 0.3459], ["Ga", 0.1667, 0.3333, 0.3459], ["Ga", 0.3333, 0.6667, 0.3459], ["Ga", 0.3333, 0.1667, 0.3459], ["Ga", 0.5, 0.5, 0.3459], ["Ga", 0.6667, 0.8333, 0.3459], ["Ga", 0.5, 0.0, 0.3459], ["Ga", 0.6667, 0.3333, 0.3459], ["Ga", 0.8333, 0.6667, 0.3459], ["Ga", 0.8333, 0.1667, 0.3459], ["N", 0.1667, 0.6667, 0.3334], ["N", 0.3333, 1.0, 0.3334], ["N", 0.1667, 0.1667, 0.3334], ["N", 0.3333, 0.5, 0.3334], ["N", 0.5, 0.8333, 0.3334], ["N", 0.5, 0.3333, 0.3334], ["N", 0.6667, 0.6667, 0.3334], ["N", 0.8333, 1.0, 0.3334], ["N", 0.6667, 0.1667, 0.3334], ["N", 0.8333, 0.5, 0.3334], ["N", 0.0, 0.8333, 0.3334], ["N", 1.0, 0.3333, 0.3334], ["H", 0.3333, 1.0, 0.3134], ["H", 0.1667, 0.1667, 0.3134], ["H", 0.3333, 0.5, 0.3134], ["H", 0.5, 0.8333, 0.3134], ["H", 0.6667, 0.6667, 0.3134], ["H", 0.6667, 0.1667, 0.3134], ["H", 0.8333, 0.5, 0.3134], ["H", 0.0, 0.8333, 0.3134], ["H", 1.0, 0.3333, 0.3134], ["Ga", 0.9987, 0.5014, 0.006], ["Ga", 0.1737, 0.8398, 0.9974], ["Ga", 0.0162, 0.0116, 0.9961], ["Ga", 0.1652, 0.3376, 0.0004], ["Ga", 0.3338, 0.6646, 0.9994], ["Ga", 0.3148, 0.1491, 0.004], ["Ga", 0.4916, 0.4936, 0.9985], ["Ga", 0.6678, 0.8328, 0.0058], ["Ga", 0.498, 0.0033, 0.9997], ["Ga", 0.6626, 0.3284, 0.9977], ["Ga", 0.8403, 0.6759, 0.9962], ["Ga", 0.8262, 0.161, 0.0], ["N", 0.168, 0.6657, 0.0128], ["N", 0.3345, 0.9933, 0.0149], ["N", 0.1615, 0.1744, 0.0146], ["N", 0.3328, 0.5008, 0.0131], ["N", 0.5001, 0.8351, 0.0121], ["N", 0.4932, 0.3257, 0.0111], ["N", 0.6648, 0.6619, 0.011], ["N", 0.835, 0.9995, 0.0124], ["N", 0.6646, 0.167, 0.0128], ["N", 0.8291, 0.5012, 0.0109], ["N", 0.0048, 0.8388, 0.0109], ["N", 0.9935, 0.3307, 0.0126], ["Ga", 0.1686, 0.6688, 0.051], ["Ga", 0.3333, 0.9981, 0.0517], ["Ga", 0.1647, 0.1671, 0.0515], ["Ga", 0.3334, 0.4999, 0.0507], ["Ga", 0.4987, 0.8341, 0.0509], ["Ga", 0.4992, 0.3322, 0.0499], ["Ga", 0.6666, 0.6642, 0.0504], ["Ga", 0.836, 0.0015, 0.0507], ["Ga", 0.666, 0.1668, 0.0505], ["Ga", 0.8307, 0.5002, 0.0504], ["Ga", 0.0014, 0.8351, 0.0492], ["Ga", 0.9995, 0.3317, 0.0512], ["N", 0.0, 0.5, 0.0634], ["N", 0.1667, 0.8333, 0.0634], ["N", 0.0, 0.0, 0.0634], ["N", 0.1667, 0.3333, 0.0634], ["N", 0.3333, 0.6667, 0.0634], ["N", 0.3333, 0.1667, 0.0634], ["N", 0.5, 0.5, 0.0634], ["N", 0.6667, 0.8333, 0.0634], ["N", 0.5, 0.0, 0.0634], ["N", 0.6667, 0.3333, 0.0634], ["N", 0.8333, 0.6667, 0.0634], ["N", 0.8333, 0.1667, 0.0634], ["Ga", 0.0, 0.5, 0.1017], ["Ga", 0.1667, 0.8333, 0.1017], ["Ga", 0.0, 0.0, 0.1017], ["Ga", 0.1667, 0.3333, 0.1017], ["Ga", 0.3333, 0.6667, 0.1017], ["Ga", 0.3333, 0.1667, 0.1017], ["Ga", 0.5, 0.5, 0.1017], ["Ga", 0.6667, 0.8333, 0.1017], ["Ga", 0.5, 0.0, 0.1017], ["Ga", 0.6667, 0.3333, 0.1017], ["Ga", 0.8333, 0.6667, 0.1017], ["Ga", 0.8333, 0.1667, 0.1017], ["N", 0.1667, 0.6667, 0.1142], ["N", 0.3333, 1.0, 0.1142], ["N", 0.1667, 0.1667, 0.1142], ["N", 0.3333, 0.5, 0.1142], ["N", 0.5, 0.8333, 0.1142], ["N", 0.5, 0.3333, 0.1142], ["N", 0.6667, 0.6667, 0.1142], ["N", 0.8333, 1.0, 0.1142], ["N", 0.6667, 0.1667, 0.1142], ["N", 0.8333, 0.5, 0.1142], ["N", 0.0, 0.8333, 0.1142], ["N", 1.0, 0.3333, 0.1142], ["Ga", 0.1667, 0.6667, 0.1525], ["Ga", 0.3333, 1.0, 0.1525], ["Ga", 0.1667, 0.1667, 0.1525], ["Ga", 0.3333, 0.5, 0.1525], ["Ga", 0.5, 0.8333, 0.1525], ["Ga", 0.5, 0.3333, 0.1525], ["Ga", 0.6667, 0.6667, 0.1525], ["Ga", 0.8333, 1.0, 0.1525], ["Ga", 0.6667, 0.1667, 0.1525], ["Ga", 0.8333, 0.5, 0.1525], ["Ga", 0.0, 0.8333, 0.1525], ["Ga", 1.0, 0.3333, 0.1525], ["N", 0.0, 0.5, 0.1651], ["N", 0.1667, 0.8333, 0.1651], ["N", 0.0, 0.0, 0.1651], ["N", 0.1667, 0.3333, 0.1651], ["N", 0.3333, 0.6667, 0.1651], ["N", 0.3333, 0.1667, 0.1651], ["N", 0.5, 0.5, 0.1651], ["N", 0.6667, 0.8333, 0.1651], ["N", 0.5, 0.0, 0.1651], ["N", 0.6667, 0.3333, 0.1651], ["N", 0.8333, 0.6667, 0.1651], ["N", 0.8333, 0.1667, 0.1651], ["Ga", 0.0, 0.5, 0.2034], ["Ga", 0.1667, 0.8333, 0.2034], ["Ga", 0.0, 0.0, 0.2034], ["Ga", 0.1667, 0.3333, 0.2034], ["Ga", 0.3333, 0.6667, 0.2034], ["Ga", 0.3333, 0.1667, 0.2034], ["Ga", 0.5, 0.5, 0.2034], ["Ga", 0.6667, 0.8333, 0.2034], ["Ga", 0.5, 0.0, 0.2034], ["Ga", 0.6667, 0.3333, 0.2034], ["Ga", 0.8333, 0.6667, 0.2034], ["Ga", 0.8333, 0.1667, 0.2034], ["N", 0.1667, 0.6667, 0.2159], ["N", 0.3333, 1.0, 0.2159], ["N", 0.1667, 0.1667, 0.2159], ["N", 0.3333, 0.5, 0.2159], ["N", 0.5, 0.8333, 0.2159], ["N", 0.5, 0.3333, 0.2159], ["N", 0.6667, 0.6667, 0.2159], ["N", 0.8333, 1.0, 0.2159], ["N", 0.6667, 0.1667, 0.2159], ["N", 0.8333, 0.5, 0.2159], ["N", 0.0, 0.8333, 0.2159], ["N", 1.0, 0.3333, 0.2159], ["H", 0.3333, 1.0, 0.2359], ["H", 0.1667, 0.1667, 0.2359], ["H", 0.3333, 0.5, 0.2359], ["H", 0.5, 0.8333, 0.2359], ["H", 0.6667, 0.6667, 0.2359], ["H", 0.6667, 0.1667, 0.2359], ["H", 0.8333, 0.5, 0.2359], ["H", 0.0, 0.8333, 0.2359], ["H", 1.0, 0.3333, 0.2359], ["O", 0.5576, 0.9573, 0.9197], ["O", 0.0362, 0.2925, 0.8677], ["O", 0.1282, 0.5458, 0.7455], ["Sr", 0.6336, 0.1408, 0.7922], ["Hf", 0.4292, 0.296, 0.889], ["Sr", 0.0702, 0.8992, 0.9377], ["O", 0.2921, 0.9434, 0.8422], ["O", 0.0328, 0.9144, 0.6912], ["Sr", 0.8886, 0.5009, 0.7366], ["O", 0.5177, 0.0012, 0.5889], ["O", 0.1509, 0.3392, 0.9172], ["O", 0.7338, 0.9934, 0.7904], ["Hf", 0.1248, 0.4134, 0.7136], ["Hf", 0.2687, 0.8191, 0.8124], ["O", 0.5978, 0.3858, 0.8645], ["O", 0.8227, 0.3145, 0.7685], ["O", 0.9992, 0.7401, 0.6224], ["Sr", 0.9193, 0.8143, 0.783], ["Sr", 0.3945, 0.2182, 0.9479], ["O", 0.9479, 0.0608, 0.9115], ["O", 0.2053, 0.3358, 0.7428], ["Sr", 0.9113, 0.1287, 0.8302], ["O", 0.7898, 0.6847, 0.8912], ["O", 0.7826, 0.6969, 0.8311], ["Sr", 0.5344, 0.7345, 0.6121], ["O", 0.916, 0.9836, 0.7346], ["O", 0.8409, 0.2542, 0.9179], ["Hf", 0.9781, 0.1952, 0.9408], ["Hf", 0.8666, 0.5294, 0.6095], ["Hf", 0.8766, 0.7905, 0.7172], ["O", 0.7187, 0.098, 0.6541], ["O", 0.014, 0.5364, 0.584], ["O", 0.8366, 0.6225, 0.6926], ["Sr", 0.2524, 0.7964, 0.7437], ["O", 0.153, 0.3553, 0.9647], ["O", 0.8063, 0.1606, 0.9643], ["Sr", 0.0624, 0.482, 0.8966], ["Sr", 0.059, 0.7301, 0.6679], ["Hf", 0.8899, 0.8396, 0.6089], ["O", 0.2938, 0.5382, 0.6952], ["O", 0.466, 0.4694, 0.9628], ["O", 0.9783, 0.0467, 0.9631], ["Sr", 0.2293, 0.1193, 0.8247], ["Sr", 0.2693, 0.5149, 0.7753], ["Hf", 0.1054, 0.1749, 0.8847], ["O", 0.7206, 0.6997, 0.7481], ["O", 0.0391, 0.0235, 0.8586], ["O", 0.091, 0.2412, 0.6924], ["O", 0.8546, 0.6953, 0.9612], ["Sr", 0.0243, 0.789, 0.855], ["O", 0.3191, 0.6832, 0.587], ["O", 0.6501, 0.3129, 0.9617], ["Sr", 0.8849, 0.0188, 0.6692], ["Sr", 0.161, 0.4881, 0.6153], ["O", 0.0106, 0.7645, 0.7409], ["O", 0.358, 0.6986, 0.8121], ["Sr", 0.7046, 0.2076, 0.8702], ["O", 0.4854, 0.0122, 0.9637], ["O", 0.2807, 0.7596, 0.6473], ["O", 0.4953, 0.5929, 0.6505], ["O", 0.3592, 0.9484, 0.7837], ["Sr", 0.1469, 0.1102, 0.7211], ["Sr", 0.3715, 0.8331, 0.8766], ["O", 0.7659, 0.7844, 0.6395], ["Sr", 0.7779, 0.3341, 0.6693], ["Sr", 0.6104, 0.8123, 0.8231], ["Sr", 0.2517, 0.4895, 0.8448], ["Hf", 0.1488, 0.1651, 0.6025], ["O", 0.1483, 0.6365, 0.8599], ["O", 0.3638, 0.6637, 0.9642], ["O", 0.2481, 0.8561, 0.9135], ["O", 0.5254, 0.6442, 0.8604], ["Sr", 0.9748, 0.1833, 0.7697], ["Sr", 0.4543, 0.7681, 0.6784], ["Sr", 0.5051, 0.5726, 0.7232], ["O", 0.0451, 0.9716, 0.581], ["O", 0.314, 0.6407, 0.9161], ["O", 0.2959, 0.2903, 0.8618], ["Hf", 0.3534, 0.8228, 0.9401], ["O", 0.7031, 0.356, 0.5882], ["O", 0.7779, 0.2607, 0.8281], ["O", 0.0432, 0.0505, 0.7976], ["O", 0.7437, 0.8746, 0.586], ["O", 0.8214, 0.6609, 0.5845], ["O", 0.2543, 0.1472, 0.9071], ["O", 0.9578, 0.4185, 0.7004], ["O", 0.9224, 0.4137, 0.631], ["Sr", 0.2751, 0.8576, 0.6079], ["O", 0.4962, 0.542, 0.5846], ["O", 0.72, 0.4959, 0.6391], ["O", 0.5401, 0.4427, 0.689], ["O", 0.1946, 0.793, 0.9643], ["O", 0.0679, 0.7281, 0.8062], ["Hf", 0.6682, 0.5923, 0.8608], ["O", 0.3238, 0.1704, 0.5871], ["Sr", 0.5063, 0.382, 0.6115], ["Sr", 0.7144, 0.8842, 0.8955], ["Hf", 0.6736, 0.6111, 0.6669], ["Sr", 0.6767, 0.9001, 0.746], ["O", 0.0023, 0.0368, 0.6272], ["Hf", 0.321, 0.4921, 0.9382], ["Sr", 0.6904, 0.5262, 0.9334], ["O", 0.2174, 0.0547, 0.9742], ["O", 0.451, 0.7851, 0.7281], ["O", 0.6594, 0.974, 0.8588], ["O", 0.2642, 0.3193, 0.6256], ["O", 0.5546, 0.2294, 0.9116], ["O", 0.088, 0.2794, 0.5824], ["Hf", 0.654, 0.1546, 0.9372], ["Sr", 0.3188, 0.3717, 0.6695], ["O", 0.6943, 0.7661, 0.6943], ["Sr", 0.745, 0.1512, 0.6105], ["Sr", 0.9475, 0.4573, 0.8066], ["O", 0.108, 0.3662, 0.8063], ["O", 0.4505, 0.4451, 0.9129]]}, "definitions": "The barrier for holes is the channel's valence edge less the insulator's, and that for electrons is the insulator's conduction edge less the channel's. By our own rule, the glass's valence edge passes over one filled level for every 20 anions, which in oxides usually puts it 0.2 to 0.7 eV under the highest, and with nitrogen can put it further. Its conduction edge passes over up to as many empty levels that are spread over fewer than ten atoms.", "run_times": ["r²SCAN and HSE06 on the channel's crystal (4 atoms): 11 s on 16 vCPUs (Intel Xeon).", "melt, quench and vibrations of the glass with PET-MAD, 6 runs (99 atoms): 1,727 to 2,499 s each on 4 vCPUs (AMD EPYC).", "r²SCAN relaxation of the glass in the DFT code, 6 runs (99 atoms): 224 to 1,028 s each on 16 vCPUs (AMD EPYC, Intel Xeon).", "levels of the glass in the DFT code, once with HSE06 and twice with dielectric-dependent PBE0, 6 runs (99 atoms): 492 to 1,170 s each on 16 vCPUs (AMD EPYC, Intel Xeon).", "melt and quench of the insulator on the channel with PET-MAD, 10 runs (283 atoms): 1,116 to 3,912 s each on 16 vCPUs (AMD EPYC).", "r²SCAN relaxation of the stack in the DFT code, 10 runs (373 atoms): 439 to 1,441 s each on 16 vCPUs (Intel Xeon)."]}